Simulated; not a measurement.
{"formula": "MgBe2S3", "space_group": "Cc", "property": "large polarons", "method": {"name": "r²SCAN, by Fröhlich's model and Feynman's solution of it, from the band masses, the Born charges and the vibrations at Γ", "program": "dft", "known_error": "In our tests on six simple semiconductors and halides, the electrons' coupling lay within 20% of the value that follows from measurements in five (listed by Devreese, arXiv:cond-mat/0004497) and was half of it in CuCl (whose measured phonon we took from memory), and holes, edges of d or f bands and compounds of Pb, Bi or Po weren't tested."}, "notes": ["Masses are in electron masses, at the polar phonons' energy from each band edge, and α is the Fröhlich coupling. The model leaves out short-range forces, which can trap a carrier whatever its α.", "Here k is in the reciprocal vectors of the cell that is given.", "The remaining notes are on the crystal's structure and ground state.", "The gap in r²SCAN is typically 20 to 30% too narrow, by our tests."], "structure": {"cell": {"a": 6.264, "b": 10.977, "c": 6.203, "beta": 108.31}, "sites": [["Mg", "4a", 0, 0.0883, 0], ["Be", "4a", 0.0028, 0.4168, 0.994], ["Be", "4a", 0.4956, 0.243, 0.9931], ["S", "4a", 0.3538, 0.3978, 0.0944], ["S", "4a", 0.3583, 0.2302, 0.627], ["S", "4a", 0.4072, 0.0803, 0.1303]], "relaxed_in": "r²SCAN", "starting_structure": "a calculated one from the Alexandria database"}, "values": {"electron_frohlich_coupling": 0.772, "electron_polaron_binding_meV": 52, "electron_polaron_mass_m_e": 0.47, "hole_frohlich_coupling": 1.31, "hole_polaron_binding_meV": 89, "hole_polaron_mass_m_e": 1.4, "mean_longitudinal_polar_phonon_meV": 67}, "ground_state": {"method": "r²SCAN", "program": "dft", "energy_above_hull_meV_per_atom": 66, "magnetic_order": "none"}, "notes_on_the_results": {"notes": ["ε∞ is 4.55 and ε₀ is 7.34, and 1/ε∞ − 1/ε₀, as a mean over directions, is 0.0835. The longitudinal polar modes that screen most lie between 49 and 77 meV.", "Electrons, at the zone-boundary point k = (0, 1, 0): the conductivity mass is 0.41, and α uses ⟨√m⟩² = 0.41. Summed over the polar modes, α is 0.77, and with a mean phonon of 67 meV the length √(ħ/2mω) is 11.8 Å. The polaron is bound by 52.0 meV, and its mass is 0.47.", "Holes, at Γ: the conductivity mass is 0.96, and α uses ⟨√m⟩² = 1.2. Summed over the polar modes, α is 1.31, and with a mean phonon of 67 meV the length √(ħ/2mω) is 6.9 Å. The polaron is bound by 89.3 meV, and its mass is 1.4. With the band's anisotropy, the coupling adds to the polaron's mass, to first order, as α = 1.87 would in a round band. By direction and band, the masses run from about 0.26 to 4.2 or more, so one mass stands for them only roughly.", "Each band within 0.12 eV of an edge is calculated out to 0.4 Å⁻¹ from it, and interpolated smoothly between the calculated directions. The conductivity mass is from the carriers' mean squared speed in those bands, by Boltzmann's weights. Their kT is set to two fifths of the phonons' energy, so that a parabolic band's current would be carried at that energy.", "For the coupling and the range of masses, a band is taken as a parabola in each direction, which understates α and the polaron's mass where it flattens further out. Where it doesn't reach the phonons' energy, the parabola is fitted where it comes nearest to that, and is rough. In the coupling, a split-off band counts by its Boltzmann factor at 300 K, or is left out if it's over 0.04 eV away and flat in some direction. A polaron's mass is the conductivity mass times the factor that Feynman's whole solution gives for the ellipsoid that best fits its band."]}, "run_times": {"this_property": ["r²SCAN DFPT Γ-point phonons, permittivity and Born charges with their ground state (12 atoms, 60 k-points, further k-points of its own for the field's response): 31 s on 16 vCPUs (Intel Xeon).", "r²SCAN single point with band energies, 2 runs (12 atoms, 60 k-points, bands at 105 k-points): 11 s each on 16 vCPUs (AMD EPYC).", "r²SCAN single point with band energies (12 atoms, 60 k-points, bands at 169 k-points): 2.2 min on 4 vCPUs (Intel Xeon).", "Together these used 23 vCPU-minutes."]}}